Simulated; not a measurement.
{"formula": "CsIrTeO6", "space_group": "Imma", "property": "effective masses", "method": {"name": "r²SCAN without spin–orbit coupling or phonons, as the bare bands' conductivity masses, averaged over each edge's carriers at 300 K", "program": "The DFT code and BoltzTraP2 26.3.1", "known_error": "We have no test on magnets, whose masses depend strongly on the functional."}, "notes": ["A carrier's mass is the harmonic mean over directions.", "The distance to the next band is the least at one k-point, among the states within 0.1 eV of the edge.", "Spin–orbit coupling on its heavy atoms can change the masses markedly.", "The moments are held in their order, which a real crystal may have lost at 300 K. Another order, even of nearly the same energy, can halve or double a heavy mass.", "The remaining notes are on the crystal's structure and ground state.", "The magnetic orders were compared without spin–orbit coupling, which is strong on Ir, and can change which is lowest.", "r²SCAN can choose the wrong magnetic order, or give one to a crystal that really has none."], "caution": "Some of these results are doubtful; see the notes after them.", "structure": {"cell": {"a": 7.121, "b": 7.274, "c": 10.141}, "sites": [["Cs", "4e", 0, 0.25, 0.6238], ["Ir", "4c", 0.25, 0.25, 0.25], ["Te", "4a", 0, 0, 0], ["O", "4e", 0, 0.25, 0.3165], ["O", "4e", 0, 0.25, 0.9309], ["O", "16j", 0.1975, 0.0496, 0.1244]], "relaxed_in": "r²SCAN", "starting_structure": "a calculated one from the Alexandria database"}, "values": {"electron_mass_mₑ": 1.0, "electron_masses_by_direction_mₑ": {"along a": 0.54, "along c": 1.3, "along b": 3.1}, "electron_density_of_states_mass_mₑ": 1.5, "effective_density_of_conduction_states_at_300_K_per_cm3": 4.4e+19, "distance_to_the_next_conduction_band_of_its_spin_eV": 0.0, "hole_mass_mₑ": 2.8, "hole_masses_by_direction_mₑ": {"along c": 2.3, "along a": 2.4, "along b": 4.4}, "hole_density_of_states_mass_mₑ": 3.8, "effective_density_of_valence_states_at_300_K_per_cm3": 1.9e+20, "distance_to_the_next_valence_band_of_its_spin_eV": 0.07}, "ground_state": {"method": "r²SCAN", "program": "dft", "energy_above_hull_meV_per_atom": 3, "magnetic_order": "antiferromagnetic"}, "notes_on_the_results": {"notes": ["The gap of these bands, 0.17 eV, is well under HSE06's, 1.28, but HSE06 can overstate the gaps of such compounds, so either may be the nearer.", "The real crystal may be a metal, without these band edges.", "The magnetic cell is twice as large as the crystal's primitive cell. That folds the bands, so the next band can be the same one, brought from another wavevector.", "The remaining notes are on the crystal's structure and ground state.", "The ground state's band edges weren't searched for again with spin–orbit coupling, so its gap with that may be too wide.", "Without a U, the gap in r²SCAN of a compound with moments on an open d shell can be several times too narrow.", "By the formula's charges, its Ir has four 5d electrons, and in an octahedron spin–orbit coupling usually leaves such an ion with no moment (J = 0). So the real crystal may well have no moments on Ir, and no order of them. In our tests K₂OsBr₆ and Ba₂YIrO₆ kept their moments even with the coupling, though both are really non-magnetic (Warzanowski et al., doi:10.1103/PhysRevB.108.125120, 2023; and Hammerath et al., arXiv:1707.06027, 2017)."]}, "run_times": {"this_property": ["r²SCAN single point with band energies, 7 runs (36 atoms, 72 k-points, spin-polarised): from 15 s (bands at 1 k-point) to 6.1 min (bands at 320 k-points) on 16 vCPUs, summing to 18 min.", "BoltzTraP2, band interpolation and Boltzmann transport (36 atoms, 18 bands, 546 irreducible k-points): 14 s on 4 vCPUs (AMD EPYC).", "Together these used 4.8 vCPU-hours."]}}